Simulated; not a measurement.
{"formula": "Sc5Ge3", "space_group": "P6_3/mcm", "property": "relaxed structure and ground state", "method": {"name": "vdW-DF3-opt2", "program": "VASP 6.6.1", "in_general": "The crystal is relaxed with density functional theory in VASP, a plane-wave PAW code, using vdW-DF3-opt2, a nonlocal van der Waals functional, with spin. DFT starts from a learned potential's guess (PET-MAD or PET-OMat) where that lies near the starting structure, and from the starting structure too where the guess goes far. A few collinear magnetic orders are tried wherever a moment survives, and the relaxation keeps the starting symmetry unless such an order lowers it. All this is at 0 K, for perfectly ordered crystals, without zero-point energy, spin–orbit coupling or a Hubbard U. VASP gives the energies, forces and stresses, and our own optimiser moves the atoms and the cell, with the stress corrected for the finite cutoff."}, "values": {"volume_Å3_per_atom": 19.75, "density_g_per_cm3": 4.65, "formation_energy_eV_per_atom": -0.888, "band_gap_eV": 0.0, "magnetic_order": "none"}, "structure": {"cell": {"a": 7.902, "c": 5.846}, "sites": [["Sc", "4d", "1/3", "2/3", 0], ["Sc", "6g", 0.2402, 0, 0.25], ["Ge", "6g", 0.6064, 0, 0.25]], "relaxed_in": "vdW-DF3-opt2", "starting_structure": "a calculated one from the Materials Project", "before_relaxation": {"space_group": "P6_3/mcm", "cell": {"a": 7.943, "c": 5.912}, "sites": [["Sc", "4d", "1/3", "2/3", 0], ["Sc", "6g", 0.2408, 0, 0.25], ["Ge", "6g", 0.6067, 0, 0.25]]}}, "notes_on_the_results": {"notes": ["Relaxed Sc₅Ge₃: space group P6_3/mcm, 16 atoms in the primitive cell, 19.75 Å³ per atom, 4.65 g/cm³", "Neighbours: Sc1 has 6 Ge at 2.84 Å and 8 Sc (2 at 2.92 and 6 at 3.40 Å). Sc2 has 5 Ge (2 at 2.72, 1 at 2.89 and 2 at 3.16 Å) and 10 Sc (2 at 3.29, 4 at 3.40 and 4 at 3.48 Å). Ge has 9 Sc at 2.72 to 3.16 Å. The shortest Ge–Ge distance is 3.37 Å.", "Formation energy: −0.888 eV per atom, from hcp Sc (space group P6_3/mmc) and Ge (space group Fd-3m).", "Magnetism: no moments. No lower state came from starting with parallel spins.", "Band gap (vdW-DF3-opt2): none, so it is a metal. The density of states at the Fermi level, averaged over about 0.1 eV, is 0.58 per eV per atom."]}, "run_times": {"this_calculation": ["VASP, vdW-DF3-opt2 single point, 4 runs (16 atoms): from 75 s (96 k-points, light settings) to 2.4 min (175 k-points) on 32 vCPUs, summing to 7.3 min.", "The learned potential PET-OMat, finite-difference Hessian to precondition DFT's relaxation (16 atoms): 11 s on 4 vCPUs (Intel Xeon).", "VASP, vdW-DF3-opt2 relaxation (16 atoms, 80 k-points, 3 steps): 4.9 min on 32 vCPUs (Intel Xeon).", "VASP, vdW-DF3-opt2 single point with band energies (16 atoms, 175 k-points, bands at 64 k-points): 6.9 min on 32 vCPUs (Intel Xeon).", "Together these used 10 vCPU-hours."]}}